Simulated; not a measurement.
{"formula": "Ca4Cu3Zn2As5", "space_group": "P6_3/mmc", "property": "relaxed structure and formation energy", "method": {"name": "r²SCAN", "program": "dft", "known_error": "On compounds other than oxides and halides in our tests, it missed measured formation enthalpies by 0.06 eV per atom and volumes by 1.6% on average. Its competing phases and elements may have used any of our builds. Put on one zero, their energies agreed within 0.13 meV per atom in nine of ten, but about one magnetic run in fifty ended in another state."}, "notes": ["A learned potential took the relaxation's first steps, and DFT finished it. No distortion of lower symmetry was looked for, except any that an order of spins or orbitals brings, so the crystal may be unstable against one.", "The hull is built from a list of measured and predicted phases of these elements, in the same method. Most of those were relaxed by a learned potential and then loosely by DFT, which in a few left the potential's cell as it was.", "In our tests the cohesive energies of 22 transition metals missed by 0.4 eV per atom on average, and a compound carries its elements' errors in proportion.", "A label such as Ca1 counts that element's sites, in the structure's order.", "Our list of phases has no other structure of this formula, so none was compared."], "caution": "Some of these results are doubtful; see the notes after them.", "structure": {"cell": {"a": 4.156, "c": 37.765}, "sites": [["Ca", "4e", 0, 0, 0.0923], ["Ca", "4e", 0, 0, 0.1974], ["Cu", "2c", "1/3", "2/3", 0.25], ["Cu", "4f", "1/3", "2/3", 0.6442], ["Zn", "4f", "1/3", "2/3", 0.0243], ["As", "2d", "1/3", "2/3", 0.75], ["As", "4f", "1/3", "2/3", 0.1449], ["As", "4f", "1/3", "2/3", 0.5444]], "relaxed_in": "r²SCAN", "before_relaxation": {"source": "a guess, made by putting other elements into another crystal's structure, and relaxing or resizing it with learned potentials", "space_group": "P6_3/mmc", "cell": {"a": 4.157, "c": 37.877}, "sites": [["Ca", "4e", 0, 0, 0.0926], ["Ca", "4e", 0, 0, 0.1975], ["Cu", "2c", "1/3", "2/3", 0.25], ["Cu", "4f", "1/3", "2/3", 0.6449], ["Zn", "4f", "1/3", "2/3", 0.0246], ["As", "2d", "1/3", "2/3", 0.75], ["As", "4f", "1/3", "2/3", 0.1449], ["As", "4f", "1/3", "2/3", 0.5443]]}}, "values": {"formation_energy_eV_per_atom": -0.898, "energy_above_hull_meV_per_atom": 0, "cohesive_energy_eV_per_atom": 3.56, "band_gap_eV": 0.14, "gap_is_direct": true, "least_direct_gap_eV": 0.14, "density_g_per_cm3": 5.04, "volume_Å3_per_atom": 20.17, "magnetic_order": "none", "dimensions_of_bonding": 3, "is_polar": false, "nearest_neighbours_Å": {"Cu–As": 2.4, "Zn–As": 2.52, "Ca–As": 3.01}, "neighbours": {"Ca1": "6 As (3 at 3.01 and 3 at 3.11 Å) and 3 Cu at 3.10 Å [CaAs₆ octahedron, angles 84 to 94°]", "Ca2": "6 As (3 at 3.11 and 3 at 3.12 Å) and 6 Cu (3 at 3.12 and 3 at 3.13 Å) [CaAs₆ octahedron, angles 84 to 96°]", "Cu1 and Cu2": "3 As at 2.40 Å and 6 Ca at 3.10 to 3.13 Å [CuAs₃ trigonal plane]", "Zn": "4 As (3 at 2.52 and 1 at 2.59 Å) and 3 Zn at 3.02 Å [ZnAs₄ tetrahedron]", "As1 and As2": "3 Cu at 2.40 Å and 6 Ca at 3.11 to 3.12 Å", "As3": "4 Zn (3 at 2.52 and 1 at 2.59 Å) and 3 Ca at 3.01 Å"}, "shortest_distances_of_other_pairs_Å": {"Ca–Zn": 3.51, "Ca–Ca": 3.97}, "lowest_mixture_of_other_formulas": [{"formula": "Ca3Cu2Zn2As4", "space_group": "P-3m1", "share_of_atoms": 0.786, "formation_energy_eV_per_atom": -0.885, "structure_is_from": "Alexandria"}, {"formula": "CaCuAs", "space_group": "P6_3/mmc", "share_of_atoms": 0.214, "formation_energy_eV_per_atom": -0.946, "structure_is_from": "the Materials Project"}], "energy_above_that_mixture_meV_per_atom": 0}, "notes_on_the_results": {"notes": ["With a gap as narrow as this crystal's, r²SCAN can put the wrong valley lowest, as it does in Ge.", "Through its 6 As, Ca1 shares a face with 1 Ca, edges with 6 Ca, 3 Cu and 3 Zn, and corners with 6 Ca (Ca–As–Ca 135°), 3 Cu and 6 Zn. Through its 6 As, Ca2 shares faces with 2 Ca, edges with 6 Ca and 6 Cu, and corners with 12 Ca (Ca–As–Ca 135°) and 6 Cu. Through its 3 As, each Cu shares edges with 6 Ca, and corners with 6 Ca and 6 Cu (Cu–As–Cu 120°). Through its 4 As, Zn shares edges with 3 Ca and 3 Zn, and corners with 6 Ca and 6 Zn (Zn–As–Zn 111°).", "The formation energy is relative to fcc Ca, fcc Cu, hcp Zn and black As (not its usual form).", "The relaxed crystal is itself among the listed phases, one built by analogy with a form of Ca₄Cu₃Zn₂P₅.", "No moments survive from a start with parallel spins.", "The band gap is direct, at Γ.", "In r²SCAN, a gap as narrow as this crystal's is often half the real one, or less."]}, "run_times": {"relaxation_and_ground_state": ["The learned potential PET-MAD, first guess at the structure, which DFT may not use (28 atoms): 16 s on 4 vCPUs (AMD EPYC).", "r²SCAN single point, 4 runs (28 atoms): from 27 s (36 k-points, light settings) to 60 s (36 k-points, spin-polarised) on 4 vCPUs (Intel Xeon), summing to 3.0 min.", "r²SCAN single point (28 atoms, 200 k-points): 35 s on 16 vCPUs (Intel Xeon).", "r²SCAN relaxation (28 atoms, 49 k-points, 5 steps): 22 s on 16 vCPUs (Intel Xeon).", "r²SCAN single point with band energies (28 atoms, 64 k-points, bands at 52 k-points): 39 s on 16 vCPUs (Intel Xeon).", "r²SCAN single point with band energies (28 atoms, 64 k-points, bands at 3 k-points): 46 s on 4 vCPUs (Intel Xeon).", "Together these used 42 vCPU-minutes."]}}